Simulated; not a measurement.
{"formula": "YbNi3", "space_group": "R-3m", "property": "relaxed structure and formation energy", "method": {"name": "r²SCAN", "program": "our DFT code", "known_error": "On magnetic metals in our tests, it missed measured formation enthalpies by 0.08 eV per atom and volumes by 2% on average. Its competing phases and elements may have used any of our builds. Put on one zero, their energies agreed within 0.13 meV per atom in nine of ten, but about one magnetic run in fifty ended in another state."}, "notes": ["A learned potential took the relaxation's first steps, and DFT finished it. No distortion of lower symmetry was looked for, except any that an order of spins or orbitals brings, so the crystal may be unstable against one.", "The values with spin–orbit coupling rest on a further run, with no atom moved and the spins started along c. All the others leave it out. In our tests on six compounds, our DFT code and VASP differed by 0.01 eV per atom on average in the coupling's effect on the formation energy.", "The hull is built from a list of measured and predicted phases of these elements, in the same method. Most of those were relaxed by a learned potential and then loosely by DFT, which in a few left the potential's cell as it was.", "In our tests the cohesive energies of 22 transition metals missed by 0.4 eV per atom on average, and a compound carries its elements' errors in proportion.", "The states at the Fermi level are averaged over about 0.1 eV.", "A label such as Yb1 counts that element's sites, in the structure's order.", "The formation energy is relative to fcc Yb and ferromagnetic fcc Ni.", "r²SCAN binds trivalent Yb too weakly, by about 0.6 eV for each Yb atom beyond its usual error, and divalent YbCl₂ by 0.4, in our tests against measurement. It also puts Yb's filled 4f levels too high, which narrows the gap of a compound of divalent Yb or closes it.", "r²SCAN can give a metal moments that are too large, or that the real one lacks, and can choose the wrong order."], "caution": "Some of these results are doubtful; see the notes after them.", "values": {"formation_energy_eV_per_atom": -0.276, "energy_above_hull_meV_per_atom": 0, "cohesive_energy_eV_per_atom": 4.27, "band_gap_eV": 0.0, "states_at_fermi_level_per_eV_per_atom": 1.64, "unenhanced_sommerfeld_coefficient_mJ_per_K2_per_mol_of_atoms": 3.87, "density_g_per_cm3": 10.46, "volume_Å3_per_atom": 13.85, "magnetic_order": "ferromagnetic", "kind_of_order_is_decided_in_this_method": false, "net_moment_μB_per_formula_unit": 1.34, "formation_energy_with_spin_orbit_eV_per_atom": -0.301, "band_gap_with_spin_orbit_eV": 0.0, "states_at_fermi_level_with_spin_orbit_per_eV_per_atom": 2.25, "dimensions_of_bonding": 3, "is_polar": false, "nearest_neighbours_Å": {"Ni–Ni": 2.4, "Yb–Ni": 2.83}, "neighbours": {"Yb1": "18 Ni (6 at 2.83 and 12 at 3.13 Å) and 2 Yb at 3.36 Å", "Yb2": "12 Ni (6 at 2.83, 3 at 2.90 and 3 at 3.03 Å) and 4 Yb (3 at 3.10 and 1 at 3.36 Å)", "Ni1": "6 Ni at 2.49 Å and 6 Yb at 2.90 Å [icosahedron]", "Ni2": "9 Ni (3 at 2.40, 3 at 2.42 and 3 at 2.83 Å) and 3 Yb at 2.83 Å", "Ni3": "7 Ni at 2.40 to 2.49 Å and 5 Yb (2 at 2.83, 1 at 3.03 and 2 at 3.13 Å) [icosahedron]"}, "lowest_mixture_of_other_formulas": [{"formula": "Yb2Ni7", "space_group": "R-3m", "share_of_atoms": 0.75, "formation_energy_eV_per_atom": -0.254, "structure_is_from": "the Materials Project"}, {"formula": "YbNi2", "space_group": "Fd-3m", "share_of_atoms": 0.25, "formation_energy_eV_per_atom": -0.316, "structure_is_from": "the Materials Project"}], "energy_above_that_mixture_meV_per_atom": -7}, "measured": ["Measured: formation enthalpy -104 kJ/mol.", "Measured: saturation moment per atom 0.5 μB (probably not fully saturated).", "Measured: saturation moment per atom 0.5 μB."], "structure": {"cell": {"a": 4.902, "c": 23.964}, "sites": [["Yb", "3a", 0, 0, 0], ["Yb", "6c", 0, 0, 0.1402], ["Ni", "3b", 0, 0, 0.5], ["Ni", "6c", 0, 0, 0.3329], ["Ni", "18h", 0.1667, 0.8333, 0.4145]], "relaxed_in": "r²SCAN", "before_relaxation": {"source": "a calculated one from the Materials Project", "space_group": "R-3m", "cell": {"a": 4.875, "c": 24.001}, "sites": [["Yb", "3a", 0, 0, 0], ["Yb", "6c", 0, 0, 0.1401], ["Ni", "3b", 0, 0, 0.5], ["Ni", "6c", 0, 0, 0.3325], ["Ni", "18h", 0.1663, 0.8337, 0.4157]]}}, "notes_on_the_results": {"notes": ["Another structure of this formula, one built by analogy with a form of CeNi₃, in space group P6_3/mmc, lies 4 meV per atom above the crystal, which counts as a tie, and has nearly the same volume.", "The relaxed crystal is itself among the listed phases, one from the Materials Project, and the Materials Project or the COD lists a sample in its space group.", "The magnetic order is undecided, since the lowest states are too close to rank with confidence.", "Spin–orbit coupling's change in the states at the Fermi level is so large that it may come from a sharp peak in the density of states, and is then unreliable."]}, "run_times": {"relaxation_and_ground_state": ["Our DFT code, r²SCAN single point, 4 runs (12 atoms): from 58 s (256 k-points, light settings) to 7.1 min (64 k-points, spin-polarised) on 4 vCPUs (AMD EPYC), summing to 14 min.", "Our DFT code, r²SCAN single point, 74 runs (spin-polarised): from 1.9 min (12 atoms, 256 k-points, light settings) to 2.1 h (24 atoms, 128 k-points, light settings) on 16 vCPUs (AMD EPYC), summing to 16 h.", "Our DFT code, r²SCAN single point, 9 runs (12 atoms, 256 k-points, spin-polarised, light settings): 12 to 25 min each on 32 vCPUs, summing to 2.9 h.", "Our DFT code, r²SCAN relaxation, 2 runs (12 atoms, spin-polarised): 7.2 min (256 k-points, 7 steps) and 8.1 min (500 k-points, 4 steps) on 16 vCPUs (AMD EPYC).", "Our DFT code, r²SCAN single point, with its SCF unconverged, 16 runs (12 atoms, 256 k-points, spin-polarised, light settings): 3.9 to 9.3 min each on 4 vCPUs (AMD EPYC), summing to 1.7 h.", "Our DFT code, r²SCAN single point, with its SCF unconverged, 12 runs (spin-polarised, light settings): from 2.5 min (12 atoms, 256 k-points) to 58 min (24 atoms, 128 k-points) on 16 vCPUs (AMD EPYC), summing to 2.3 h.", "Our DFT code, r²SCAN single point, 4 runs (spin-polarised, light settings): from 22 s (12 atoms, 256 k-points) to 2.7 min (24 atoms, 128 k-points) on 16 vCPUs (AMD EPYC), summing to 6.8 min.", "Our DFT code, r²SCAN single point (12 atoms, 256 k-points, spin-polarised, light settings): 23 s on 4 vCPUs (AMD EPYC).", "Our DFT code, r²SCAN single point with band energies, 2 runs (12 atoms, 500 k-points, bands at 150 k-points, spin-polarised): 6.2 to 6.4 min each on 16 vCPUs (AMD EPYC).", "Our DFT code, r²SCAN single point with density of states (12 atoms, 108 k-points, 864-point k-mesh for the density of states, spin-polarised): 2.5 min on 16 vCPUs (AMD EPYC).", "Our DFT code, r²SCAN+SOC single point with density of states (12 atoms, 108 k-points, 864-point k-mesh for the density of states): 52 s on 16 vCPUs (AMD EPYC).", "Together these used 409 vCPU-hours."]}}